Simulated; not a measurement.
{"formula": "Sc3MgPd12", "space_group": "P4/mmm", "property": "Bader charges", "method": {"name": "r²SCAN, with Bader's analysis of the density", "program": "our DFT code", "known_error": "In our tests on over 100 crystals, our DFT code's and VASP's mean charges of an element differed by 0.01 e in the median, and by about 0.3 e at most, in perchlorates, where our DFT code's match a calculation with all the electrons."}, "notes": ["A Bader charge is not an oxidation state: in a salt it's usually smaller, and in an alloy it also counts how the atoms share the space.", "Our own script averages the atoms' charges, and gives any maximum of the density on a bond between two like atoms of a non-metal or metalloid to those atoms.", "Electrons between the atoms, as in an electride, count as an atom's unless the density has a maximum there."], "structure": {"cell": {"a": 3.966, "c": 15.837}, "sites": [["Sc", "1a", 0, 0, 0], ["Sc", "2g", 0, 0, 0.2523], ["Mg", "1b", 0, 0, 0.5], ["Pd", "1c", 0.5, 0.5, 0], ["Pd", "1d", 0.5, 0.5, 0.5], ["Pd", "2h", 0.5, 0.5, 0.2505], ["Pd", "4i", 0, 0.5, 0.1254], ["Pd", "4i", 0, 0.5, 0.3762]], "relaxed_in": "r²SCAN", "starting_structure": "a calculated one from the Alexandria database"}, "values": {"mean_charges_e": {"Sc": 1.66, "Mg": 1.61, "Pd": -0.55}, "mean_basin_volumes_Å3": {"Sc": 9.8, "Mg": 5.5, "Pd": 17.8}}, "ground_state": {"method": "r²SCAN", "program": "our DFT code", "energy_above_hull_meV_per_atom": 3, "magnetic_order": "none"}, "run_times": {"this_property": ["Our DFT code, r²SCAN single point with Bader charges (16 atoms, 864 k-points): 29 s on 16 vCPUs (AMD EPYC)."]}}